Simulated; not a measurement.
{"formula": "NaLi2GdBi2", "space_group": "P-3m1", "property": "magnetic ordering temperature, exchange couplings and magnons", "method": {"name": "r²SCAN fit to collinear orders' energies, with a classical Monte Carlo", "program": "The DFT code and UppASD 6.0.2", "known_error": "Our tests had too few crystals with such spins to give its error."}, "notes": ["These values belong to the calculated collinear order, which may well not be the real one, and another order would have others.", "The couplings are from the energies of collinear orders, with the relaxed crystal held. 14 runs were made, in cells of up to 24 atoms. The k-meshes have 30 to 72 points.", "The Curie–Weiss temperature is much rougher than an ordering temperature, and can have the wrong sign where couplings compete.", "With the same couplings, quantum spins S would have mean-field and Curie–Weiss temperatures (S + 1)/S times as large as these classical ones.", "The model leaves out the spins' dipolar energy, which matters where they order at a few kelvin.", "The values leave out spin–orbit coupling.", "The remaining notes are on the crystal's structure and ground state.", "Without spin–orbit coupling, the gap in r²SCAN of a compound of Pb, Bi or Po can be far wider than the real one, as it is in PbTe and Bi₂Te₃.", "With spin–orbit coupling a gap in r²SCAN is usually too narrow, so it needn't be nearer the real one than the gap without.", "r²SCAN can choose the wrong magnetic order, or give one to a crystal that really has none."], "caution": "Some of these results are doubtful; see the notes after them.", "values": {"neel_temperature_K": null}, "structure": {"cell": {"a": 4.735, "c": 7.57}, "sites": [["Na", "1a", 0, 0, 0], ["Li", "2d", "1/3", "2/3", 0.1647], ["Gd", "1b", 0, 0, 0.5], ["Bi", "2d", "1/3", "2/3", 0.74]], "relaxed_in": "r²SCAN", "starting_structure": "a calculated one, made by putting other elements into a structure from the Materials Project or the Crystallography Open Database and relaxing it with the learned potential PET-OMat"}, "ground_state": {"method": "r²SCAN", "program": "dft", "energy_above_hull_meV_per_atom": 0, "magnetic_order": "antiferromagnetic"}, "notes_on_the_results": {"notes": ["The fit is too poor for any of the figures below to be given as a value. Such a misfit comes from couplings of more than two spins, from orbitals that are filled differently in different orders, or from longer couplings than could be fitted.", "They are fitted to E = −Σ J e·e over pairs of unit vectors, so a positive J favours parallel spins. There are 4 couplings, out to 8.9 Å, which take in those of longer bonds. Of the couplings, 2 are too small to tell from none, and taken as none. The fit misses the energies by 0.41 meV per spin, where those energies span 3.0 meV per spin. The spins are Gd 7.0 μB, by the orders' net moments.", "The chief couplings in meV, each with the first atom's number of such neighbours and how their spins lie: Gd–Gd −0.44 (6 at 4.74 Å, 67% opposed), −0.09 (12 at 8.93 Å, 67% opposed).", "All of one atom's couplings add up to: Gd +1.25 meV. In such a sum each counts as positive where it favours this order. In the model, parallel spins lie 2.5 meV per spin above this order, with the structure held.", "Cooled in UppASD, the model ends in a spiral or canted state, 0.31 meV per spin below this order. That gain is 33.3% of the cooled state's energy. In that state the Gd–Gd pairs at 4.74 Å that are parallel in this order have a mean cosine of −0.50, and the Gd–Gd pairs at 4.74 Å that are opposed in this order have a mean cosine of −0.50. The gain is under twice what the fit misses its own energies by, so it doesn't show which state is really lower.", "In a classical Monte Carlo (UppASD) the cooled state orders at 4.4 K, against 7.2 K in mean field. That state isn't the collinear order that was calculated. The Curie–Weiss temperature is −14 K for these classical spins."]}, "run_times": {"this_property": ["r²SCAN single point, 6 runs (12 atoms, spin-polarised): from 13 s (72 k-points) to 25 s (60 k-points) on 4 vCPUs, summing to 1.8 min.", "r²SCAN single point, 8 runs (24 atoms, spin-polarised): from 10 s (30 k-points) to 18 s (36 k-points) on 16 vCPUs (Intel Xeon), summing to 1.8 min.", "UppASD, classical Heisenberg Monte Carlo temperature scan with the model's ground state (2 spins and 18 couplings per cell, supercells of some thousands of spins): 20 s on 16 vCPUs (Intel Xeon).", "Together these used 41 vCPU-minutes."]}}